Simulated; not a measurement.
{"material": "rutile TiO₂ with 4 Si for Ti in 8 formula units, with its cations in a quasi-random order, stress-free", "wanted": "its energy against competing phases", "series": ["rutile TiO₂ with 4 M for Ti in 8 formula units, with its cations in a quasi-random order, stress-free: M changes", "rutile TiO₂ with n times 1 Si for Ti, with its cations in a quasi-random order, stress-free: the share changes"], "method": "Plane-wave PAW DFT in VASP 6.6.1 (a patched build, r10), at 0 K and without spin, in a neutral periodic cell, Ti₄Si₄O₁₆. It has a cutoff of 600 eV, mostly the GW potentials, a correction for Pulay stress, and 16 k-points, moved a quarter of a step off Γ. Its cations' order is the one in that cell whose pair correlations are nearest to a random alloy's. The learned potential PET-MAD searched for distortions from 34 shaken starts, and PBEsol relaxed its lowest minimum. As the cell repeats, its added Si atoms form an endless network of sites under 4.7 Å apart. Each functional relaxed the atoms and the lattice itself, and went on downhill wherever a vibration at Γ was unstable, alone or with a strain, whose stiffness was taken from the learned potential. So only distortions with this cell's period were tried. Each other phase has its own search and relaxations, in a cell and on a k-mesh of its own. The α-PbO₂-type and brookite cells had no test of their vibrations in DFT. HSE06's energies are for the r²SCAN+rVV10 structures, as PBEsol's on a fine k-mesh plus the hybrid's change from it on a coarse one.", "definitions": "A formula unit is that of the undoped host, TiO₂, with its share of any added or missing atoms. Energies have no zero-point or thermal part, and no surfaces. A cell's framework is the bonds of the cations on Ti's sites, up to 1.3 times each one's mean length. The cell counts as its phase while it keeps most of the ideal framework's bonds, gains few others, and keeps roughly its shape, so it may be tilted, distorted, or rebuilt around a dopant. Coordinations are Hoppe's effective ones.", "known_errors": ["Against measurements, where the first method is judged by marks that were set beforehand.", "The enthalpy from undoped rutile to anatase, brookite and α-PbO₂-type TiO₂, in r²SCAN+rVV10, PBEsol, the LDA and HSE06: 3 changes are off by 169%, 287%, 240% and 305% of their mean size (mark 50%); the sign is right in 0, 0, 0 and 0 of 3 (mark 100%). That misses.", "Every method here puts undoped anatase, brookite and α-PbO₂-type TiO₂ below rutile, though all three are measured to lie above it.", "In four cases, finer k-meshes moved these energies by up to 1.5 meV per formula unit (6% of that difference), and HSE06's by up to 4 meV (1% of that one).", "A doped cell is one arrangement, and not an average over them. So the arrangement, and the cell's shape, can decide the sign of a change, and of a trend with the share.", "The learned potential slightly favours polar forms. Of the first 135 cells that were searched again from another seed, two ended lower, by 1 and 4 meV per formula unit. "], "the anatase phase's energy over the rutile one's, in meV per formula unit": {"r²SCAN+rVV10": 68.6, "PBEsol": 17.6, "LDA": 51.3, "HSE06": -10.6, "methods_agree_on_the_sign": "no"}, "the α-PbO₂-type phase's energy over the rutile one's, in meV per formula unit": {"r²SCAN+rVV10": 2.4, "PBEsol": 5.3, "LDA": -6.8, "HSE06": 24.1, "methods_agree_on_the_sign": "no"}, "the brookite phase's energy over the rutile one's, in meV per formula unit": {"r²SCAN+rVV10": 13.1, "PBEsol": -6.3, "LDA": 2.7, "HSE06": -7.3, "methods_agree_on_the_sign": "no"}, "changes": {"from": "rutile TiO₂, stress-free", "the anatase phase's energy over the rutile one's, in meV per formula unit": {"r²SCAN+rVV10": 72.9, "PBEsol": 80.4, "LDA": 85.9, "HSE06": 80.7, "methods_agree_on_the_sign": "yes"}, "the α-PbO₂-type phase's energy over the rutile one's, in meV per formula unit": {"r²SCAN+rVV10": 29.0, "PBEsol": 27.7, "LDA": 21.7, "HSE06": 30.3, "methods_agree_on_the_sign": "yes"}, "the brookite phase's energy over the rutile one's, in meV per formula unit": {"r²SCAN+rVV10": 28.8, "PBEsol": 35.0, "LDA": 34.1, "HSE06": 33.5, "methods_agree_on_the_sign": "yes"}}, "each_phase_in_r²SCAN+rVV10": {"rutile": {"space_group": "Cm", "a_b_c_A": [4.394, 4.394, 2.816], "volume_per_formula_unit_A3": 27.18, "mean_bond_A_and_coordination": {"Ti": [1.926, 5.8], "Si": [1.797, 5.8]}, "framework's_bonds": {"ideal": 48, "lost": 0, "new": 0}, "largest_shift_from_an_ideal_site_A": 0.21, "HSE06_gap_eV": 3.29}, "anatase": {"space_group": "P222_1", "a_b_c_A": [3.625, 3.625, 9.054], "volume_per_formula_unit_A3": 29.74, "mean_bond_A_and_coordination": {"Si": [1.793, 5.9], "Ti": [1.922, 5.9]}, "framework's_bonds": {"ideal": 48, "lost": 0, "new": 0}, "largest_shift_from_an_ideal_site_A": 0.21, "HSE06_gap_eV": 3.43}, "α-PbO₂-type": {"space_group": "P1", "a_b_c_A": [4.327, 5.245, 4.672], "volume_per_formula_unit_A3": 26.5, "mean_bond_A_and_coordination": {"Ti": [1.934, 5.7], "Si": [1.795, 5.9]}, "framework's_bonds": {"ideal": 48, "lost": 0, "new": 0}, "largest_shift_from_an_ideal_site_A": 0.21, "HSE06_gap_eV": 3.98}, "brookite": {"space_group": "P1", "a_b_c_A": [8.759, 5.187, 4.906], "volume_per_formula_unit_A3": 27.85, "mean_bond_A_and_coordination": {"Si": [1.792, 5.9], "Ti": [1.929, 5.8]}, "framework's_bonds": {"ideal": 48, "lost": 0, "new": 0}, "largest_shift_from_an_ideal_site_A": 0.22, "HSE06_gap_eV": 4.19}}, "run_times": ["a search with the learned potential PET-MAD, 4 runs (24 atoms): 68 to 103 s each on 16 vCPUs (AMD EPYC).", "PBEsol relaxation in VASP, 9 runs (24 atoms): 44 to 233 s each on 16 vCPUs (AMD EPYC, Intel Xeon).", "PBEsol forces on displaced atoms in VASP, 10 runs (24 atoms): 454 to 1,030 s each on 16 vCPUs (AMD EPYC, Intel Xeon).", "r²SCAN+rVV10 relaxation in VASP, 4 runs (24 atoms): 213 to 714 s each on 16 vCPUs (AMD EPYC, Intel Xeon).", "PBEsol permittivity and Born charges by perturbation theory in VASP, 3 runs (24 atoms): 470 to 572 s each on 16 vCPUs (AMD EPYC, Intel Xeon).", "r²SCAN+rVV10 forces on displaced atoms in VASP, 7 runs (24 atoms): 329 to 781 s each on 16 vCPUs (AMD EPYC, Intel Xeon).", "r²SCAN+rVV10 relaxation under constant forces in VASP, 2 runs (24 atoms): 649 to 1,077 s each on 16 vCPUs (AMD EPYC).", "r²SCAN+rVV10 levels on a fine mesh in VASP (24 atoms): 223 s on 16 vCPUs (Intel Xeon).", "PBEsol relaxation under constant forces in VASP, 2 runs (24 atoms): 165 to 209 s each on 16 vCPUs (AMD EPYC).", "PBEsol levels on a fine mesh in VASP, 5 runs (24 atoms): 106 to 185 s each on 16 vCPUs (AMD EPYC, Intel Xeon).", "LDA relaxation in VASP, 4 runs (24 atoms): 55 to 256 s each on 16 vCPUs (AMD EPYC).", "LDA forces on displaced atoms in VASP, 4 runs (24 atoms): 66 to 609 s each on 16 vCPUs (AMD EPYC).", "LDA permittivity and Born charges by perturbation theory in VASP (24 atoms): 429 s on 16 vCPUs (AMD EPYC).", "LDA relaxation under constant forces in VASP, 2 runs (24 atoms): 178 to 220 s each on 16 vCPUs (AMD EPYC).", "LDA levels on a fine mesh in VASP (24 atoms): 153 s on 16 vCPUs (AMD EPYC).", "HSE06 single point in VASP, 4 runs (24 atoms): 362 to 506 s each on 32 vCPUs (AMD EPYC, Intel Xeon).", "dielectric-dependent hybrid single point in VASP (24 atoms): 462 s on 32 vCPUs (AMD EPYC)."]}